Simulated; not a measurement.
{"formula": "Li2HfI6", "space_group": "R-3", "property": "orbital make-up of the electronic states", "method": {"name": "r²SCAN+rVV10, with Löwdin's projections of the states", "program": "our DFT code", "known_error": "In our tests on 61 crystals, our DFT code and VASP agreed within 0.05 eV on a centre and 1 point on a share nine times in ten, but another choice of orbitals often changes a share by 10 to 60% of itself, and typically moves a centre by 0.1 eV, or by 0.3 for an early metal's d and 0.7 for a metal's p."}, "notes": ["Our DFT code projects the states on free atoms' orbitals, made orthogonal by Löwdin's method, and our own script averages over energy, so counts and shares are approximate.", "A shell's centre is the mean energy of the middle 80% of its filled states, over all its element's atoms, and its marks are the means around their 10% and 90% points. Its count includes its share of the bonds, so a formally empty shell has one too.", "Energies are from the valence-band top, and states are counted down to −17 eV. A shell may have gaps between its marks, so its centre is a mean and needn't be a level. Weight in a distant band can pull a mark far out, and the centre too.", "The shares of the highest filled and the lowest empty state are means over any states that are degenerate with them. Those within 0.3 eV can differ, since a flatter band nearby can outweigh that state.", "The rest of the states lies in shells that aren't named, such as most elements' outer s, or in no orbital, as between the atoms. Most metals' empty p shells aren't projected on, so their neighbours' counts and shares take in part of that weight.", "These states are calculated without spin–orbit coupling, which would split Hf 5d and I 5p.", "The remaining notes are on the crystal's structure and ground state.", "The gap of a halide in r²SCAN+rVV10 is typically 25 to 35% too narrow, by our tests.", "With spin–orbit coupling a gap in r²SCAN+rVV10 is usually too narrow, so it needn't be nearer the real one than the gap without."], "values": {"filled_shells": {"Hf 5d": {"electrons_per_atom": 2.6, "centre_eV": null, "lower_mark_eV": null, "upper_mark_eV": -1.4}, "I 5p": {"electrons_per_atom": 5.4, "centre_eV": -1.64, "lower_mark_eV": -3.1, "upper_mark_eV": -0.4}}, "shares_within_0.3_eV_of_the_valence_band_top_percent": {"I 5p": 98, "Hf 5d": 1, "the rest": 1}, "shares_within_0.3_eV_of_the_conduction_band_bottom_percent": {"Hf 5d": 78, "I 5p": 15, "the rest": 6}, "shares_of_the_highest_filled_state_percent": {"I 5p": 99, "the rest": 1}, "shares_of_the_lowest_empty_state_percent": {"Hf 5d": 81, "I 5p": 10, "the rest": 8}}, "structure": {"cell": {"a": 7.196, "c": 20.359}, "sites": [["Li", "6c", 0, 0, 0.3327], ["Hf", "3a", 0, 0, 0], ["I", "18f", 0.0019, 0.3223, 0.0818]], "relaxed_in": "r²SCAN+rVV10", "starting_structure": "a calculated one, made by putting other elements into a structure from the Materials Project or the Crystallography Open Database and relaxing it with the learned potential PET-OMat"}, "ground_state": {"method": "r²SCAN+rVV10", "program": "our DFT code", "energy_above_hull_meV_per_atom": 0, "magnetic_order": "none"}, "notes_on_the_results": {"notes": ["Part of Hf 5d lies far down, among the s bands, which pull its lower mark down to −8.9 eV, and can pull its centre too, which comes out at −2.75 eV, so neither is given as a value."]}, "run_times": {"this_property": ["Our DFT code, r²SCAN+rVV10 single point with density of states (9 atoms, 5×5×5 k-mesh, 10×10×10 k-mesh for the density of states): 16 s on 16 vCPUs (AMD EPYC)."]}}